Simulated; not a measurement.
{"formula": "Cu2MgV2O8", "space_group": "P2_1/c", "property": "refractive index and optical absorption", "method": {"name": "r²SCAN by independent particles, moved to HSE06's gap, without excitons, local fields, phonons or spin–orbit coupling", "program": "dft", "known_error": "We have no test on magnets, and in our tests on 54 other crystals with direct gaps over 1.2 eV, it missed the refractive index measured below the gap by 3% on average."}, "notes": ["The onsets share the error of HSE06's gap. In our tests on nine magnetic oxides of copper, HSE06's gap was always wider than the measured one, by 1.4 eV on average.", "The remaining notes are on the crystal's structure and ground state.", "r²SCAN can choose the wrong magnetic order, or give one to a crystal that really has none."], "caution": "Some of these results are doubtful; see the notes after them.", "values": {"refractive_index_at_long_wavelengths": 2.08, "electronic_permittivity": 4.32, "refractive_index_at_589_nm": 2.15, "refractive_index_at_589_nm_by_polarisation": {"at 14° from c": 2.11, "along b": 2.16, "at 14° from a": 2.19}, "birefringence_at_long_wavelengths": 0.072, "birefringence_at_589_nm": 0.082, "abbe_number": 19, "onset_of_direct_absorption_at_1_per_μm_eV": 3.43, "onset_above_band_gap_eV": 0.04, "onset_of_direct_absorption_at_10_per_μm_eV": 3.73, "direct_absorption_at_589_nm_per_μm": 0, "efficiency_of_an_ideal_solar_cell_0.5_μm_thick_by_direct_absorption_percent": 1.5}, "structure": {"cell": {"a": 6.433, "b": 8.231, "c": 11.61, "beta": 90.19}, "sites": [["Cu", "4e", 0.1234, 0.0573, 0.3733], ["Cu", "4e", 0.2636, 0.686, 0.3729], ["Mg", "4e", 0.3874, 0.1622, 0.9506], ["V", "4e", 0.1085, 0.5862, 0.633], ["V", "4e", 0.396, 0.0392, 0.6543], ["O", "4e", 0.0081, 0.0991, 0.1404], ["O", "4e", 0.0787, 0.2171, 0.915], ["O", "4e", 0.1623, 0.5121, 0.0972], ["O", "4e", 0.1862, 0.6316, 0.774], ["O", "4e", 0.3095, 0.5757, 0.5295], ["O", "4e", 0.3767, 0.0382, 0.7986], ["O", "4e", 0.4166, 0.1051, 0.3844], ["O", "4e", 0.4629, 0.2324, 0.6057]], "relaxed_in": "r²SCAN", "starting_structure": "a measured one from the Crystallography Open Database"}, "ground_state": {"method": "r²SCAN", "program": "dft", "energy_above_hull_meV_per_atom": 2, "magnetic_order": "antiferromagnetic"}, "notes_on_the_results": {"notes": ["Every transition is moved up by 2.17 eV, which makes the least direct gap 3.43 eV, as in HSE06. The band gap in HSE06 is 3.39 eV, and without phonons nothing is absorbed between the two.", "The transition across r²SCAN's least direct gap is weak: its Kane energy 2|p|²/m is 0.02 eV, as a mean over polarisations. The first transition at that point whose mean Kane energy is 1 eV or more lies 2.47 eV higher.", "Some polarisation reaches 1 per μm at 3.43 eV, and at 3.52 eV all of them do, a spread of 0.09 eV. The first polarisation lies at 36° from a and the last at 35° from c, 89° apart.", "Up to 10 eV, the mean ε₂, smoothed, has peaks of 1.7 at 3.9 eV, 4.9 at 7.2 eV and 4.8 at 8.3 eV.", "The shift exceeds the gap that it corrects, so the strength of the absorption near the edge is uncertain. Where that absorption is strong, the index is uncertain too, even at long wavelengths. In a magnet one shift for all transitions is crude, and those within an ion's own shell, which colour many such crystals, are missing.", "The remaining notes are on the crystal's structure and ground state.", "Learned potentials relaxed some other structures of this formula and put them higher, and DFT didn't calculate them, so one may still be lower.", "Without a U, the gap in r²SCAN of a compound with moments on an open d shell can be several times too narrow."]}, "run_times": {"this_property": ["HSE06 single point with band energies (104 atoms, 4 k-points, bands at 3 k-points, spin-polarised): 2.7 min on 32 vCPUs (AMD EPYC).", "r²SCAN single point with independent-particle optics (104 atoms, 36 k-points, 357 empty bands, spin-polarised): 67 min on 32 vCPUs (AMD EPYC).", "r²SCAN single point with independent-particle optics (104 atoms, 36 k-points, 1 k-point for the optics, 207 empty bands, spin-polarised): 8.2 min on 16 vCPUs (AMD EPYC).", "Together these used 39 vCPU-hours."]}}